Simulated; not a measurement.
{"formula": "KCdAs", "space_group": "P4/nmm", "property": "effective masses", "method": {"name": "r²SCAN+rVV10 without spin–orbit coupling or phonons, as the bare bands' conductivity masses, averaged over each edge's carriers at 300 K", "program": "The DFT code and BoltzTraP2 26.3.1", "known_error": "In our tests against HSE06 with spin–orbit coupling, r²SCAN's mean masses were 8% off for the electrons of 12 semiconductors and 13% off for the holes of nine, which were mostly too light."}, "notes": ["A carrier's mass is the harmonic mean over directions.", "The distance to the next band is the least at one k-point, among the states within 0.1 eV of the edge.", "Spin–orbit coupling splits a degenerate valence top, and can make the holes' density-of-states mass lighter."], "caution": "The crystal's structure or ground state is in some doubt; see the notes after the results.", "values": {"electron_mass_mₑ": 0.12, "electron_masses_by_direction_mₑ": {"in the ab plane": 0.1, "along c": 0.16}, "electron_density_of_states_mass_mₑ": 0.11, "effective_density_of_conduction_states_at_300_K_per_cm3": 9.2e+17, "conduction_bottom_at": "Γ", "distance_to_the_next_conduction_band_eV": 0.26, "hole_mass_mₑ": 0.51, "hole_masses_by_direction_mₑ": {"in the ab plane": 0.34, "along c": 43}, "hole_density_of_states_mass_mₑ": 2.9, "effective_density_of_valence_states_at_300_K_per_cm3": 1.2e+20, "valence_top_at": "Z", "distance_to_the_next_valence_band_eV": 0.0}, "structure": {"origin_choice": 2, "cell": {"a": 4.538, "c": 7.852}, "sites": [["K", "2c", 0.25, 0.25, 0.3506], ["Cd", "2a", 0.75, 0.25, 0], ["As", "2c", 0.25, 0.25, 0.7919]], "relaxed_in": "r²SCAN+rVV10", "starting_structure": "a calculated one from the Materials Project"}, "ground_state": {"method": "r²SCAN+rVV10", "program": "dft", "energy_above_hull_meV_per_atom": 0, "magnetic_order": "none"}, "notes_on_the_results": {"notes": ["Two bands meet at the valence top.", "The remaining notes are on the crystal's structure and ground state.", "At its size, the gap in r²SCAN+rVV10 is typically 20 to 40% too narrow, by our tests, and can be under half the real one."]}, "run_times": {"this_property": ["r²SCAN+rVV10 single point with band energies, 3 runs (6 atoms, 128 k-points): from 5 s (bands at 1 k-point) to 8 s (bands at 124 k-points) on 4 vCPUs (AMD EPYC), summing to 19 s.", "r²SCAN+rVV10 single point with band energies, 4 runs (6 atoms, 128 k-points): from 6 s (bands at 250 k-points) to 8 s (bands at 320 k-points) on 16 vCPUs (AMD EPYC), summing to 27 s.", "BoltzTraP2, band interpolation and Boltzmann transport (6 atoms, 4 bands, 647 irreducible k-points): 19 s on 4 vCPUs (Intel Xeon).", "Together these used 9.7 vCPU-minutes."]}}